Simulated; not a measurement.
{"formula": "LaPd6P4", "space_group": "P-6m2", "property": "electric field gradients and quadrupole couplings", "method": {"name": "r²SCAN", "program": "dft", "known_error": "In our tests on 74 crystals, 83 quadrupole couplings of various elements lay typically 10% from the measured ones, and within 25% four times in five, though small ones can be far off."}, "notes": ["The gradients are for atoms at rest. Vzz is the tensor's principal value of largest size. A coupling is the size of eQVzz/h, for the isotope's tabulated quadrupole moment Q (Stone, IAEA, INDC(NDS)-0833, 2021). A site's number counts its element's sites in the structure's order."], "caution": "Some of these results are doubtful; see the notes after them.", "structure": {"cell": {"a": 7.129, "c": 3.975}, "sites": [["La", "1a", 0, 0, 0], ["Pd", "3j", 0.5351, 0.4649, 0], ["Pd", "3k", 0.1986, 0.8014, 0.5], ["P", "1c", "1/3", "2/3", 0], ["P", "3k", 0.811, 0.189, 0.5]], "relaxed_in": "r²SCAN", "starting_structure": "a guess, made by putting other elements into a known structure and scaling its cell"}, "values": {"sites": {"La": {"Vzz_1e21_V_per_m2": -6.58, "asymmetry": 0.0, "Vzz_axis": "along c", "isotope": "139La", "quadrupole_coupling_size_MHz": 32.8, "highest_NQR_line_MHz": 7.02}, "Pd1": {"Vzz_1e21_V_per_m2": null}, "Pd2": {"Vzz_1e21_V_per_m2": null}, "P1": {"Vzz_1e21_V_per_m2": -0.29, "asymmetry": 0.0}, "P2": {"Vzz_1e21_V_per_m2": 1.1, "asymmetry": 0.4}}}, "ground_state": {"method": "r²SCAN", "program": "dft", "energy_above_hull_meV_per_atom": 125, "magnetic_order": "none"}, "notes_on_the_results": {"notes": ["In 10²¹ V/m², Vzz comes out as +3.99 (asymmetry 0.54) at Pd1 and +1.83 (asymmetry 0.15) at Pd2. That isn't given as a value, since it's what is left of large parts that cancel, on which our codes have disagreed.", "At P1 and P2, a coarser mesh of k-points may change the gradient by up to a quarter, or by 0.04 × 10²¹ V/m² where it is small."]}, "run_times": {"this_property": ["r²SCAN single point with electric field gradients, 2 runs (11 atoms): 30 s (637 k-points) and 54 s (1,296 k-points) on 4 vCPUs (Intel Xeon)."]}}